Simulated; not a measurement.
{"formula": "Tl3YAc2Te6", "space_group": "C2/m", "property": "electric field gradients and quadrupole couplings", "method": {"name": "r²SCAN+rVV10", "program": "dft", "known_error": "In our tests on 74 crystals, 83 quadrupole couplings of various elements lay typically 10% from the measured ones, and within 25% four times in five, though small ones can be far off."}, "notes": ["The gradients are for atoms at rest. Vzz is the tensor's principal value of largest size. A site's number counts its element's sites in the structure's order.", "Spin–orbit coupling is left out, which can move the gradients at and beside Tl and Te. In our tests it moved some heavy elements' by next to nothing, and Bi's in Bi₂Se₃ by over half.", "We haven't compared a gradient at Tl1, Tl2 and Ac with measurement, so the known error doesn't cover it.", "The remaining notes are on the crystal's structure and ground state.", "The gap in r²SCAN+rVV10 is typically 20 to 30% too narrow, by our tests."], "values": {"sites": {"Tl1": {"Vzz_1e21_V_per_m2": 6.97, "asymmetry": 0.52}, "Tl2": {"Vzz_1e21_V_per_m2": -3.89, "asymmetry": 0.13}, "Y": {"Vzz_1e21_V_per_m2": 0.86, "asymmetry": 0.73}, "Ac": {"Vzz_1e21_V_per_m2": 4.28, "asymmetry": 0.32, "Vzz_axis": "at 56° to its shortest bond (to Te)"}, "Te1": {"Vzz_1e21_V_per_m2": 3.98, "asymmetry": 0.43}, "Te2": {"Vzz_1e21_V_per_m2": 3.6, "asymmetry": 0.35}}}, "structure": {"cell": {"a": 8.085, "b": 13.978, "c": 8.474, "beta": 108.51}, "sites": [["Tl", "2a", 0, 0, 0], ["Tl", "4g", 0, 0.329, 0], ["Y", "2d", 0, 0.5, 0.5], ["Ac", "4h", 0, 0.1659, 0.5], ["Te", "4i", 0.2623, 0, 0.7303], ["Te", "8j", 0.2321, 0.3426, 0.7248]], "relaxed_in": "r²SCAN+rVV10", "starting_structure": "a calculated one from the Alexandria database"}, "ground_state": {"method": "r²SCAN+rVV10", "program": "dft", "energy_above_hull_meV_per_atom": 25, "magnetic_order": "none"}, "run_times": {"this_property": ["r²SCAN+rVV10 single point with electric field gradients (12 atoms, 100 k-points): 13 s on 16 vCPUs (Intel Xeon)."]}}